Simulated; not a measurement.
{"formula": "Ca4Sb3", "space_group": "I-43d", "property": "Mössbauer parameters", "of": {"nucleus": "121Sb"}, "method": {"name": "r²SCAN+rVV10", "program": "dft", "known_error": "In our tests its isomer shifts missed 16 measured ones by 0.5 mm/s on average, and its quadrupole couplings missed 83 measured ones of various elements, three of them Sb's, by 10% in the median."}, "notes": ["The parameters are for atoms at rest. Velocities are for the γ ray of 37.13 keV. The coupling is eQVzz, for the ground level's tabulated quadrupole moment Q of −543 mb (Stone, IAEA, INDC(NDS)-0833, 2021).", "The isomer shift is against InSb, from the density at the nucleus by a straight line that is fitted to the measured shifts of 16 sites. In our tests that line put InSb itself at +0.47 mm/s, and not at zero. How well it ranks similar crystals hasn't been tested.", "Spin–orbit coupling is left out, which can move the gradients at and beside Sb. In our tests it moved some heavy elements' by next to nothing, and Bi's in Bi₂Se₃ by over half."], "values": {"sites": {"Sb": {"isomer_shift_mm_per_s": 1.02, "quadrupole_coupling_mm_per_s": -2.2, "Vzz_1e21_V_per_m2": 5.02, "asymmetry": 0, "Vzz_axis": "along ⟨100⟩"}}}, "structure": {"cell": {"a": 9.426}, "sites": [["Ca", "16c", 0.0744, 0.0744, 0.0744], ["Sb", "12a", 0.375, 0, 0.25]], "relaxed_in": "r²SCAN+rVV10", "starting_structure": "a calculated one, made by putting other elements into a structure from the Materials Project or the Crystallography Open Database and relaxing it with the learned potential PET-OMat"}, "ground_state": {"method": "r²SCAN+rVV10", "program": "dft", "energy_above_hull_meV_per_atom": 25, "magnetic_order": "none"}, "notes_on_the_results": {"notes": ["By Löwdin's projections, Sb's valence shell holds 1.59 s and 4.14 p electrons, of which the p orbital along the axis of Vzz holds 1.36 electrons, and the two across it 1.39 each on average. These counts move charge from anions to cations, so they compare only between sites with like neighbours, and to about 0.03 electron. In our tests an imbalance of under 0.2 electron followed the gradient poorly. In a few test crystals an s electron was worth about −19 mm/s of shift, and a p electron +1.", "The remaining notes are on the crystal's structure and ground state.", "The crystal lies 25 meV per atom above another structure of this formula, one built by analogy with a form of Ca₄As₃, in space group Pbam."]}, "run_times": {"this_property": ["r²SCAN+rVV10 single point with electric field gradients (14 atoms, 8×8×8 k-mesh): 16 s on 16 vCPUs (AMD EPYC).", "r²SCAN+rVV10 single point with electric field gradients (14 atoms, 6×6×6 k-mesh): 55 s on 4 vCPUs (Intel Xeon).", "r²SCAN+rVV10 single point (14 atoms, 6×6×6 k-mesh): 1.8 min on 4 vCPUs (Intel Xeon).", "Together these used 15 vCPU-minutes."]}}